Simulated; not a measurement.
{"formula": "MgPdPtSn", "space_group": "F-43m", "property": "relaxed structure and formation energy", "method": {"name": "r²SCAN", "program": "our DFT code", "known_error": "On alloys and other crystals with few anions or none in our tests, it missed measured formation enthalpies by 0.05 eV per atom and volumes by 1.5% on average. Its competing phases and elements may have used any of our builds. Put on one zero, their energies agreed within 0.13 meV per atom in nine of ten, but about one magnetic run in fifty ended in another state."}, "notes": ["A learned potential took the relaxation's first steps, and DFT finished it. No distortion of lower symmetry was looked for, except any that an order of spins or orbitals brings, so the crystal may be unstable against one.", "The values with spin–orbit coupling rest on a further run, with no atom moved. All the others leave it out. In our tests on six compounds, our DFT code and VASP differed by 0.01 eV per atom on average in the coupling's effect on the formation energy.", "The hull is built from a list of measured and predicted phases of these elements, in the same method. Most of those were relaxed by a learned potential and then loosely by DFT, which in a few left the potential's cell as it was.", "In our tests the cohesive energies of 22 transition metals missed by 0.4 eV per atom on average, and a compound carries its elements' errors in proportion.", "The states at the Fermi level are averaged over about 0.1 eV.", "Our list of phases has no other structure of this formula, so none was compared.", "r²SCAN puts grey tin, the reference for Sn, about 0.1 eV per atom too far below white tin, the metal (against the real difference in Mehl et al., arXiv:2010.07168). So a metal's formation energy can be about 0.1 eV too high for each Sn atom, as our fit to measured intermetallics also finds, with a wide scatter. That changes its energy above the hull only where elemental Sn is a competing phase."], "values": {"formation_energy_eV_per_atom": -0.678, "energy_above_hull_meV_per_atom": 35, "cohesive_energy_eV_per_atom": 4.37, "band_gap_eV": 0.0, "states_at_fermi_level_per_eV_per_atom": 0.34, "unenhanced_sommerfeld_coefficient_mJ_per_K2_per_mol_of_atoms": 0.79, "density_g_per_cm3": 11.02, "volume_Å3_per_atom": 16.74, "magnetic_order": "none", "formation_energy_with_spin_orbit_eV_per_atom": -0.652, "band_gap_with_spin_orbit_eV": 0.0, "states_at_fermi_level_with_spin_orbit_per_eV_per_atom": 0.34, "dimensions_of_bonding": 3, "is_polar": false, "nearest_neighbours_Å": {"Mg–Pd": 2.79, "Pd–Sn": 2.79, "Pt–Sn": 2.79}, "neighbours": {"Mg": "4 Pd at 2.79 Å, 4 Pt at 2.79 Å and 6 Sn at 3.22 Å", "Pd": "4 Sn at 2.79 Å, 4 Mg at 2.79 Å and 6 Pt at 3.22 Å", "Pt": "4 Sn at 2.79 Å, 4 Mg at 2.79 Å and 6 Pd at 3.22 Å", "Sn": "4 Pd at 2.79 Å, 4 Pt at 2.79 Å and 6 Mg at 3.22 Å"}, "lowest_mixture_of_other_formulas": [{"formula": "MgPd2Sn", "space_group": "Fm-3m", "share_of_atoms": 0.5, "formation_energy_eV_per_atom": -0.666, "structure_is_from": "the Materials Project"}, {"formula": "MgPt", "space_group": "P4/mmm", "share_of_atoms": 0.25, "formation_energy_eV_per_atom": -0.912, "structure_is_by_analogy": true}, {"formula": "PtSn", "space_group": "P6_3/mmc", "share_of_atoms": 0.25, "formation_energy_eV_per_atom": -0.607, "structure_is_from": "the Materials Project"}], "energy_above_that_mixture_meV_per_atom": 35}, "structure": {"cell": {"a": 6.446}, "sites": [["Mg", "4a", 0, 0, 0], ["Pd", "4c", 0.25, 0.25, 0.25], ["Pt", "4d", 0.75, 0.75, 0.75], ["Sn", "4b", 0.5, 0.5, 0.5]], "relaxed_in": "r²SCAN", "before_relaxation": {"source": "a calculated one from the Alexandria database", "space_group": "F-43m", "cell": {"a": 6.502}, "sites": [["Mg", "4a", 0, 0, 0], ["Pd", "4c", 0.25, 0.25, 0.25], ["Pt", "4d", 0.75, 0.75, 0.75], ["Sn", "4b", 0.5, 0.5, 0.5]]}}, "notes_on_the_results": {"notes": ["The formation energy is relative to hcp Mg, fcc Pd (ferromagnetic in r²SCAN, unlike the real metal; the moments lower that metal by about 10 meV per Pd atom), fcc Pt and grey Sn.", "No lower state came from starting with parallel spins."]}, "run_times": {"relaxation_and_ground_state": ["The learned potential PET-MAD, first guess at the structure, which DFT may not use (4 atoms): 13 s on 4 vCPUs (AMD EPYC).", "Our DFT code, r²SCAN single point, 4 runs (4 atoms): from 6 s (5×5×5 k-mesh, spin-polarised) to 7 s (8×8×8 k-mesh, spin-polarised, light settings) on 4 vCPUs (AMD EPYC), summing to 26 s.", "Our DFT code, r²SCAN relaxation, 2 runs (4 atoms, 5 steps): 8 s (8×8×8 k-mesh) and 20 s (15×15×15 k-mesh) on 4 vCPUs (AMD EPYC).", "Our DFT code, r²SCAN single point with band energies (4 atoms, 9×9×9 k-mesh, bands at 132 k-points): 12 s on 4 vCPUs (AMD EPYC).", "Our DFT code, r²SCAN single point with density of states (4 atoms, 13×13×13 k-mesh): 14 s on 4 vCPUs (AMD EPYC).", "Our DFT code, r²SCAN+SOC single point with density of states (4 atoms, 13×13×13 k-mesh): 13 s on 16 vCPUs (AMD EPYC).", "Together these used 9.7 vCPU-minutes."]}}